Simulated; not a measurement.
{"formula": "Ti4V4Mo3", "space_group": "C2/m", "property": "magnetic moments under pressure", "method": {"name": "r²SCAN, from cells of slightly less and more volume with the shape and atoms relaxed, at 0 K", "program": "dft", "known_error": "In our tests of r²SCAN on three strongly magnetic metals, the net moment's fall with pressure was within 12% of the measured one in two of them, but three times too small in YFe₂, and in 29 crystals whose d ln m/d ln V was 1 or more, another meta-GGA found no magnetic order in half, and typically differed by a factor of two in the rest."}, "notes": ["The remaining notes are on the crystal's structure and ground state.", "r²SCAN can give a metal moments that are too large, or that the real one lacks, and can choose the wrong order."], "structure": {"cell": {"a": 27.621, "b": 4.377, "c": 2.786, "beta": 92.19}, "sites": [["Ti", "4i", 0.0894, 0, 0.7323], ["Ti", "4i", 0.2746, 0, 0.2153], ["V", "4i", 0.1789, 0, 0.3874], ["V", "4i", 0.4559, 0, 0.685], ["Mo", "2a", 0, 0, 0], ["Mo", "4i", 0.3657, 0, 0.9132]], "relaxed_in": "r²SCAN", "starting_structure": "a calculated one from the Alexandria database"}, "values": {"log_moment_slope_with_log_volume": 6.96, "hydrostatic_bulk_modulus_GPa": 148}, "ground_state": {"method": "r²SCAN", "program": "dft", "energy_above_hull_meV_per_atom": 44, "magnetic_order": "antiferromagnetic"}, "notes_on_the_results": {"notes": ["With 2% less and more volume (steps of 0.02 in ln V), and the shape and atoms relaxed, in the same magnetic order, the pressure changes by +3.07 and −2.84 GPa, which is a bulk modulus of 148 GPa. Each 1% of volume changes a by 0.36%, b by 0.28% and c by 0.37%, and the angles too.", "The integral of the spin density's size, which is 0.60 μB per atom, changes by −14.87% when squeezed and by +12.98% when stretched, so d ln m/d ln V is 6.96."]}, "run_times": {"this_property": ["r²SCAN relaxation in a fixed cell, 7 runs (22 atoms, 288 k-points, spin-polarised): from 2.4 min (4 steps) to 7.3 min (5 steps) on 16 vCPUs, summing to 36 min."]}}